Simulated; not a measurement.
{"formula": "Sc8GaS4", "space_group": "I4/m", "property": "orbital make-up of the electronic states", "method": {"name": "r²SCAN, with Löwdin's projections of the states", "program": "our DFT code", "known_error": "In our tests on 61 crystals, our DFT code and VASP agreed within 0.05 eV on a centre and 1 point on a share nine times in ten, but another choice of orbitals often changes a share by 10 to 60% of itself, and typically moves a centre by 0.1 eV, or by 0.3 for an early metal's d and 0.7 for a metal's p."}, "notes": ["Our DFT code projects the states on free atoms' orbitals, made orthogonal by Löwdin's method, and our own script averages over energy, so counts and shares are approximate.", "A shell's centre is the mean energy of the middle 80% of its filled states, over all its element's atoms, and its marks are the means around their 10% and 90% points. Its count includes its share of the bonds, so a formally empty shell has one too.", "Energies are from the Fermi level, and states are counted down to −17 eV. A shell may have gaps between its marks, so its centre is a mean and needn't be a level. Weight in a distant band can pull a mark far out, and the centre too.", "Densities of states are of both spins, and are converged to about 5%, except beside narrow peaks and in dips. Those at the Fermi level are averaged over about 0.1 eV, so beside a steep edge they take in its tail.", "The rest of the states lies in shells that aren't named, such as most elements' outer s, or in no orbital, as between the atoms. Most metals' empty p shells aren't projected on, so their neighbours' counts and shares take in part of that weight.", "The d shell of Sc is wide enough to take in part of the neighbours' states, so its weight in the filled states and at the Fermi level can be too high."], "structure": {"cell": {"a": 12.053, "c": 3.594}, "sites": [["Sc", "8h", 0.049, 0.345, 0], ["Sc", "8h", 0.3402, 0.3781, 0], ["Ga", "2a", 0, 0, 0], ["S", "8h", 0.1553, 0.6932, 0]], "relaxed_in": "r²SCAN", "starting_structure": "a calculated one from the Alexandria database"}, "values": {"filled_shells": {"Sc 3d": {"electrons_per_atom": 1.9, "centre_eV": -1.95, "lower_mark_eV": -7.1, "upper_mark_eV": -0.2}, "Ga 4s": {"electrons_per_atom": 1.3, "centre_eV": -6.23, "lower_mark_eV": -7.3, "upper_mark_eV": -4.6}, "Ga 4p": {"electrons_per_atom": 2.7, "centre_eV": -1.89, "lower_mark_eV": -3.8, "upper_mark_eV": -1.0}, "S 3p": {"electrons_per_atom": 4.7, "centre_eV": -5.25, "lower_mark_eV": -6.5, "upper_mark_eV": -3.9}}, "states_at_the_fermi_level_per_eV_per_atom": 0.46, "mean_states_per_eV_per_atom_in_ranges_from_the_fermi_level": {"−1.5 to 0 eV": 0.65, "−0.3 to 0 eV": 0.63, "0 to 0.3 eV": 0.36, "0 to 1.5 eV": 0.8}, "shares_at_the_fermi_level_percent": {"Sc 3d": 82, "Ga 4p": 3, "S 3p": 3, "the rest": 11}, "states_at_the_fermi_level_per_eV_per_atom_of_its_element": {"Sc 3d": 0.62, "Ga 4s": 0.013, "Ga 4p": 0.18, "S 3p": 0.045}}, "ground_state": {"method": "r²SCAN", "program": "our DFT code", "energy_above_hull_meV_per_atom": 110, "magnetic_order": "none"}, "notes_on_the_results": {"notes": ["Within 1.5 eV of the Fermi level the density of states, per eV and atom and averaged over about 0.1 eV, is highest (1.26) at +1.15 eV. Within 1.5 eV of the Fermi level it is lowest (0.25) at −1.20 eV."]}, "run_times": {"this_property": ["Our DFT code, r²SCAN single point with density of states (13 atoms, 10×10×10 k-mesh, 19×19×19 k-mesh for the density of states): 4.7 min on 16 vCPUs (Intel Xeon)."]}}